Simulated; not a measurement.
{"formula": "Cu2CdSiTe2S2", "space_group": "C2", "property": "relaxed structure and formation energy", "method": {"name": "r²SCAN", "program": "dft", "known_error": "On compounds other than oxides and halides in our tests, it missed measured formation enthalpies by 0.06 eV per atom and volumes by 1.6% on average. Its competing phases and elements may have used one too. Put on one zero, their energies agreed within 0.13 meV per atom in nine of ten, but about one magnetic run in fifty ended in another state."}, "notes": ["A learned potential took the relaxation's first steps, and DFT finished it. No distortion of lower symmetry was looked for, except any that an order of spins or orbitals brings, so the crystal may be unstable against one.", "The values with spin–orbit coupling rest on a further run, with no atom moved. All the others leave it out.", "The hull is built from a list of measured and predicted phases of these elements, in the same method. Most of those were relaxed by a learned potential and then loosely by DFT, which in a few left the potential's cell as it was.", "In our tests the cohesive energies of 22 transition metals missed by 0.4 eV per atom on average, and a compound carries its elements' errors in proportion.", "The formation energy is relative to fcc Cu, hcp Cd, diamond Si, trigonal Te and orthorhombic S₈.", "Our list of phases has no other structure of this formula, so none was compared.", "r²SCAN puts Cu's and Ag's filled d levels too high, so such a compound's gap is typically 0.6 to 1.1 eV too narrow, and can close."], "structure": {"cell": {"a": 12.281, "b": 5.805, "c": 5.792, "beta": 115.89}, "sites": [["Cu", "4c", 0.25, 0, 0.3014], ["Cd", "2a", 0, 0.4802, 0], ["Si", "2b", 0, 0.0436, 0.5], ["Te", "4c", 0.1387, 0.7884, 0.8628], ["S", "4c", 0.126, 0.2372, 0.4034]], "relaxed_in": "r²SCAN", "before_relaxation": {"source": "a calculated one from the Open Quantum Materials Database", "space_group": "C2", "cell": {"a": 12.381, "b": 5.796, "c": 5.802, "beta": 115.84}, "sites": [["Cu", "4c", 0.249, 0, 0.3004], ["Cd", "2a", 0, 0.476, 0], ["Si", "2b", 0, 0.0402, 0.5], ["Te", "4c", 0.1388, 0.785, 0.8639], ["S", "4c", 0.1263, 0.2353, 0.4056]]}}, "values": {"formation_energy_eV_per_atom": -0.398, "energy_above_hull_meV_per_atom": 58, "cohesive_energy_eV_per_atom": 3.4, "band_gap_eV": 0.98, "gap_is_direct": true, "least_direct_gap_eV": 0.98, "density_g_per_cm3": 5.25, "volume_Å3_per_atom": 23.22, "magnetic_order": "none", "formation_energy_with_spin_orbit_eV_per_atom": -0.393, "band_gap_with_spin_orbit_eV": 0.94, "least_direct_gap_with_spin_orbit_eV": 0.94, "dimensions_of_bonding": 3, "is_polar": true, "nearest_neighbours_Å": {"Si–S": 2.17, "Cu–S": 2.3, "Si–Te": 2.53, "Cd–S": 2.59}, "neighbours": {"Cu": "2 S at 2.30 and 2.31 Å (120° apart) and 2 Te at 2.59 and 2.61 Å [CuS₂Te₂ tetrahedron, angles 95 to 120°]", "Cd": "2 S at 2.59 Å and 2 Te at 2.81 Å [CdS₂Te₂ tetrahedron, angles 101 to 114°]", "Si": "2 S at 2.17 Å (118° apart) and 2 Te at 2.53 Å [SiS₂Te₂ tetrahedron, angles 103 to 118°]", "Te": "1 Si at 2.53 Å, 2 Cu at 2.59 and 2.61 Å and 1 Cd at 2.81 Å", "S": "1 Si at 2.17 Å, 2 Cu at 2.30 and 2.31 Å and 1 Cd at 2.59 Å"}, "shortest_distances_of_other_pairs_Å": {"Cu–Cu": 3.7, "Cu–Si": 3.73, "Cd–Si": 3.85, "Cu–Cd": 3.87}, "lowest_mixture_of_other_formulas": [{"formula": "Cu5Si2S7", "space_group": "C2", "share_of_atoms": 0.358, "formation_energy_eV_per_atom": -0.55, "structure_is_by_analogy": true}, {"formula": "CdTe", "space_group": "F-43m", "share_of_atoms": 0.25, "formation_energy_eV_per_atom": -0.568, "structure_is_from": "the Materials Project"}, {"formula": "Cu3SiTe4", "space_group": "I-42m", "share_of_atoms": 0.25, "formation_energy_eV_per_atom": -0.135, "structure_is_from": "Alexandria"}, {"formula": "SiS2", "space_group": "Ibam", "share_of_atoms": 0.106, "formation_energy_eV_per_atom": -0.759, "structure_is_from": "the Materials Project"}, {"formula": "Cu4Si", "space_group": "P2_13", "share_of_atoms": 0.035, "formation_energy_eV_per_atom": -0.081, "structure_is_from": "our own calculations"}], "energy_above_that_mixture_meV_per_atom": 58}, "notes_on_the_results": {"notes": ["Through its 2 Te and 2 S, Cu shares corners with 4 Cu (Cu–S/Te–Cu 107 to 122°), 4 Cd and 4 Si. Through its 2 Te and 2 S, Cd shares corners with 8 Cu and 4 Si. Through its 2 Te and 2 S, Si shares corners with 8 Cu and 4 Cd.", "The Cu₅Si₂S₇ in the mixture lies 8 meV per atom below a measured form, which is in space group Cc (COD 2107232).", "No moments survive from a start with parallel spins.", "The band gap is direct, at Γ."]}, "run_times": {"relaxation_and_ground_state": ["The learned potential PET-MAD, first guess at the structure, which DFT may not use (8 atoms): 15 s on 4 vCPUs (AMD EPYC).", "r²SCAN single point, 4 runs (8 atoms): from 10 s (72 k-points) to 21 s (256 k-points) on 4 vCPUs (AMD EPYC), summing to 63 s.", "r²SCAN relaxation (8 atoms, 96 k-points, 6 steps): 11 s on 16 vCPUs (AMD EPYC).", "r²SCAN single point with band energies (8 atoms, 135 k-points, bands at 172 k-points): 13 s on 16 vCPUs (AMD EPYC).", "r²SCAN single point with band energies (8 atoms, 135 k-points, bands at 5 k-points): 15 s on 4 vCPUs (AMD EPYC).", "r²SCAN+SOC single point with band energies (8 atoms, 72 k-points, bands at 10 k-points): 12 s on 16 vCPUs (AMD EPYC).", "Together these used 16 vCPU-minutes."]}}